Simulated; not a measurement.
{"formula": "La5Si3O13", "space_group": "P6_3/m", "property": "dielectric response", "method": {"name": "PBEsol perturbation theory, at 0 K", "program": "dft", "known_error": "In our tests of PBEsol on magnetic insulators, nearly all with a U, the electronic permittivity was typically 17% above the measured one (17 crystals, whose mean errors ran from 5 to 40%), and the static one typically 15% off, mostly too high, and at worst by about 43% (19, many measured at room temperature)."}, "notes": ["The remaining notes are on the crystal's structure and ground state.", "r²SCAN can choose the wrong magnetic order, or give one to a crystal that really has none."], "caution": "The crystal's structure or ground state is in some doubt; see the notes after the results.", "values": {"static_permittivity": null, "electronic_permittivity": null, "ionic_permittivity": null, "refractive_index": null, "principal_refractive_indices": null, "birefringence": null, "reflectance_below_the_gap": null, "electronic_polarisability_Å3_per_formula_unit": null, "static_permittivity_tensor": null, "electronic_permittivity_tensor": null, "born_charges_e": null, "infrared_active_frequencies_cm-1": null, "permittivity_that_each_adds": null, "other_optical_frequencies_cm-1": null, "highest_polar_longitudinal_frequency_cm-1": null}, "structure": {"cell": {"a": 9.787, "c": 7.215}, "sites": [["La", "4f", "1/3", "2/3", 0.0085], ["La", "6h", 0.0118, 0.2435, 0.25], ["Si", "6h", 0.4, 0.3676, 0.25], ["O", "2a", 0, 0, 0.25], ["O", "6h", 0.1585, 0.6822, 0.25], ["O", "6h", 0.5298, 0.122, 0.25], ["O", "12i", 0.093, 0.344, 0.5693]], "relaxed_in": "r²SCAN", "starting_structure": "a calculated one from the Materials Project"}, "ground_state": {"method": "r²SCAN", "program": "dft", "energy_above_hull_meV_per_atom": 49, "magnetic_order": "antiferromagnetic"}, "notes_on_the_results": {"notes": ["No permittivity is given. In r²SCAN the gap is under 0.3 eV, so the crystal was relaxed again in PBEsol. These results are for that crystal, and the structure that is given is the one from which it began. The new cell is 2.1% smaller. In PBEsol the crystal has no gap, so it screens a steady field completely.", "The remaining notes are on the crystal's structure and ground state.", "In r²SCAN, a gap as narrow as this crystal's is often half the real one, or less."]}, "run_times": {"this_property": ["PBEsol single point, 2 runs (42 atoms, spin-polarised): 24 s (36 k-points) and 52 s (175 k-points) on 16 vCPUs (AMD EPYC).", "PBEsol relaxation (42 atoms, 80 k-points, spin-polarised, 6 steps): 65 s on 16 vCPUs (AMD EPYC).", "PBEsol single point with band energies (42 atoms, 175 k-points, bands at 77 k-points, spin-polarised): 2.0 min on 16 vCPUs (AMD EPYC).", "Together these used 70 vCPU-minutes."]}}